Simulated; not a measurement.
{"subject": "A step of wet etching: the Si–Si bond of SiH(OH)₂–SiH₃, attacked in water by H₂O₂ with NH₃, as an oxidant, with 3 further water molecules", "context": "The cluster is a free molecule that stands for one site of silicon, with no lattice to hold it. The etchant is met in the SC-1 clean. Clusters and etchants are crossed systematically, so this needn't be a workable etch, and one step's rate isn't a film's etch rate.", "cluster_smiles": "O[SiH:1](O)[SiH3:2]", "etchant_smiles": "[OH:3][OH:4].N", "numbered_atoms": "1 is the centre, 2 leaves it, and 3 or an atom like it attacks, and parts from 4. Protons on N, O, S and halogens are free to move, so the names are of the starting forms.", "total_charge": 0, "method": {"search": "A learned potential (OrbMol-v2), with a correction for the solvent that we fitted to DFT, searched at random for the complexes, intermediates and saddles, with protons passing directly or by way of the other molecules. It kept only paths on which the named etchant breaks the named bond, though a water may bind the centre too, and which leave the cluster's other bonds whole. So an attack by another of the molecules, on another bond or on a capping group may be faster. Most of that search ran on a quicker network that we taught to copy the potential, which then refined the lowest. All structures are closed shells, so no path by way of radicals, or of the solid's own electrons and holes, was searched.", "structures_and_vibrations": "B3LYP-D4 in PySCF, in a C-PCM continuum of water with SMD's radii (but at least 2 Å for metals), then converged the lowest candidates, followed each saddle downhill to both its ends by relaxations in short steps, and gave the vibrations, by differences of its forces. Its basis is def2-SVP on H to F, and def2-TZVP on heavier atoms without the main groups' f functions, with diffuse functions on N, chalcogens and halogens. Every structure, vibration and energy here is from DFT or beyond. ", "energies": "Final energies are single points by PySCF, in the def2-TZVPD basis with density fitting, in SMD's continuum of water at 25 °C, with SMD18's radii for Br and I and at least 2 Å for each metal. Elements past Kr have def2's scalar-relativistic core potentials, and there is no other relativity, no spin–orbit coupling and no counterpoise correction. The second continuum is C-PCM, with 1.2 times the van der Waals radii (1.32 Å for H, and at least 2.4 Å for metals) and no surface tensions. The values in a vacuum are on the same structures. There most ions with two or more negative charges don't bind their last electrons, which only the basis holds in. CCSD(T) is a composite estimate of its basis limit in a vacuum, with ωB97M-V's solvation energy added: Hartree–Fock in quadruple zeta, MP2's correlation extrapolated from triple and quadruple zeta (both by PySCF), and Psi4's DLPNO-CCSD(T) less its local MP2 in triple zeta, with its normal cut-offs, but for a tight one on pairs and looser ones on triples. The bases are jun-cc-pV(n+d)Z for H, B to F and Al to Cl, cc-pwCVnZ for the d block, and aug-cc-pwCVnZ less its highest diffuse shell for the heavier p block, with core potentials from Cu on. The d block's outer cores and the heavier p block's d shells are correlated, and other cores are frozen. On 14 small reactions of ours, the local approximation was 0.014 eV (0.6% of their mean size) from canonical CCSD(T) on average, and at most 0.04 eV (3%), and bound every complex a little too weakly.", "charges_and_bond_orders": "Charges, Wiberg's bond orders (both in intrinsic atomic orbitals) and frontier levels are ωB97M-V's in SMD. Atoms are numbered by their lines in that point's own structure, and angles are in degrees.", "free_energies": "A free energy adds to each method's energy the zero-point and thermal terms of a rigid rotor and harmonic oscillator, with Grimme's free-rotor entropy for soft modes, at 1 mol/L. Each state is the lowest arrangement that was found for it, with no symmetry number or entropy of conformers, so values are for one bond. Changes of conformer and of hydrogen bonds, the moves of protons away from an intermediate's centre or within the reactants' and products' complexes, and a metal's uptake of water are all taken to be fast.", "barriers_and_rates": "The barrier is the largest rise in free energy along the path, from the separate reactants, their complex, or any intermediate that is reached before that rise's top. B3LYP-D4, with estimated thermal terms, judges which minima off the path are so reached. But where such a minimum seemed deep enough to raise the barrier, and its way in lay within about 30 kJ/mol of that top, ωB97M-V at 25 °C settles it for all methods. Every method's barrier is along the path that is lowest by ωB97M-V, which needn't be its own lowest. Rates are Eyring's, with no tunnelling or recrossing. The continuum is that of pure water at 25 °C at every temperature, which is a rough stand-in for a hot or concentrated bath, and its own entropy is counted in the energy. Bringing molecules together costs a gas's entropy here, so a barrier from the separate reactants probably grows too fast with temperature, by roughly 15 kJ/mol in 100 K, and these rates give no reliable activation energy."}, "known_errors": "These calculations missed their check against measurements, in every method. On 31 measured rates of molecules in water, ωB97M-V's barriers are 13 kJ/mol (17%) off on average, which is over a hundredfold in rate. It orders 49 of 53 clearly different pairs of molecules' rates rightly, but its differences are about as far off as the measured ones are large. Against 19 etch rates of Si, Ge and their compounds, each taken as one site's barrier, it's 27 kJ/mol (30%) off, and orders only 16 of 21 clear pairs rightly, so it doesn't predict selectivities. Its 22 activation energies are 30 kJ/mol (51%) too low on average. No molecule tested an oxidation, fluoride's attack on Si, or any bond of Si or Ge but Si–O, and nothing tested HfO₂, ZrO₂, a low-k film or any III–V compound but AlN. For Si–Si and Si–H bonds, ωB97M-V's barriers are 4 kJ/mol (5%) off on average against five etch rates of silicon, in baths with no oxidant. In our oxidations by peroxides, ωB97M-V is on average 14 kJ/mol (about 12% of the barrier) above CCSD(T) at 100 highest saddles whose O–O is over 1.7 Å, by up to 49, but on average level with it at 292 shorter ones. So a barrier with a long O–O is probably too high, and its choice between two mechanisms with unlike O–O lengths is unreliable. The products' complex is the lowest oxidised form that was found, which may lie further steps beyond the last saddle. In our own tests, three new searches in place of the one, with an earlier and less thorough way of following them up, moved 102 barriers by 4 kJ/mol (6%) on average, 13 of them by over 10, and by at most 26. Converging and vibrating the structures again in a triple-zeta basis on every atom moved 21 smaller cases' barriers by 1.2 kJ/mol (1.4%) on average, and by at most 4. The forces leave out the grid's response. Adding it, on a finer grid, moved 34 structures' free energies by 0.3 kJ/mol on average (0.4% of a typical barrier), and by at most 3.", "separate_reactants": {"about": "The zero of every level is the cluster alone at 1 mol/L, and the etchant together with its waters at 1 mol/L, each in the continuum. That leaves out the coming together of NH₃ and H₂O₂ from a dilute bath, whose free energy is +3 kJ/mol by ωB97M-V at 1 mol/L, from three waters round each.", "cluster": {"centre": "Si2", "centre's_charge": 1.24, "centre's_neighbours": [{"atoms": "Si2–Si4", "group": "SiH₃, which leaves", "length_ang": 2.342, "bond_order": 0.96, "charge": 0.35}, {"atoms": "Si2–O1", "group": "OH", "length_ang": 1.658, "bond_order": 0.75, "charge": -0.92, "hydrogen_bonds_accepted": 0, "angle_from_the_leaving_atom": 106}, {"atoms": "Si2–O3", "group": "OH", "length_ang": 1.658, "bond_order": 0.75, "charge": -0.92, "hydrogen_bonds_accepted": 0, "angle_from_the_leaving_atom": 106}, {"atoms": "Si2–H6", "group": "H", "length_ang": 1.486, "bond_order": 0.87, "charge": -0.21, "angle_from_the_leaving_atom": 115}], "highest_filled_eV": -10.141, "lowest_empty_eV": 0.832}, "etchant_with_its_waters": {"molecules": "H₂O₂ + NH₃ + 3 H₂O", "highest_filled_eV": -10.094}}, "mechanism": "oxidation in several steps", "lowest_path_found": [{"point": "the reactants' complex", "molecules": "Si₂H₅O₂⁻ + H₂O₂ + NH₄⁺ + 3 H₂O", "free_energy_at_25_C_kJ_per_mol": {"ωB97M-V": 21.2, "PBE0-D3(BJ)": 13.2, "r²SCAN-D4": 6.6, "LC-ωPBE-D3(BJ)": 21.4, "CCSD(T)": 23.8, "ωB97M-V in C-PCM": 24.6}, "energy_without_thermal_terms_by_ωB97M-V_kJ_per_mol": -47.1, "centre": "Si2", "centre's_charge": 1.23, "centre's_neighbours": [{"atoms": "Si2–Si4", "group": "SiH₃, which leaves", "length_ang": 2.363, "bond_order": 0.9, "charge": 0.26}, {"atoms": "Si2–O1", "group": "O", "length_ang": 1.612, "bond_order": 0.88, "charge": -1.02, "hydrogen_bonds_accepted": 3, "angle_from_the_leaving_atom": 109}, {"atoms": "Si2–O3", "group": "OH", "length_ang": 1.666, "bond_order": 0.73, "charge": -0.94, "hydrogen_bonds_accepted": 0, "angle_from_the_leaving_atom": 108}, {"atoms": "Si2–H12", "group": "H", "length_ang": 1.493, "bond_order": 0.86, "charge": -0.21, "angle_from_the_leaving_atom": 111}]}, {"point": "saddle 1", "what": "Between the two ends of its descents, Si2–O6 forms.", "unstable_mode_per_cm": "48i", "that_mode_mostly_changes": ["Si2–O6"], "free_energy_at_25_C_kJ_per_mol": {"ωB97M-V": 43.4, "PBE0-D3(BJ)": 42.4, "r²SCAN-D4": 34.6, "LC-ωPBE-D3(BJ)": 46.6, "CCSD(T)": 49.3, "ωB97M-V in C-PCM": 46.7}, "energy_without_thermal_terms_by_ωB97M-V_kJ_per_mol": -25.0, "centre": "Si2", "centre's_charge": 1.24, "centre's_neighbours": [{"atoms": "Si2–Si4", "group": "SiH₃, which leaves", "length_ang": 2.341, "bond_order": 0.91, "charge": 0.29}, {"atoms": "Si2–O1", "group": "OH", "length_ang": 1.695, "bond_order": 0.68, "charge": -0.94, "hydrogen_bonds_accepted": 0, "angle_from_the_leaving_atom": 107}, {"atoms": "Si2–O3", "group": "OH", "length_ang": 1.667, "bond_order": 0.73, "charge": -0.94, "hydrogen_bonds_accepted": 0, "angle_from_the_leaving_atom": 114}, {"atoms": "Si2–O6", "group": "O(O)", "length_ang": 2.409, "bond_order": 0.18, "charge": -0.53, "hydrogen_bonds_accepted": 2, "angle_from_the_leaving_atom": 75}, {"atoms": "Si2–H12", "group": "H", "length_ang": 1.48, "bond_order": 0.86, "charge": -0.21, "angle_from_the_leaving_atom": 117}]}, {"point": "intermediate 1", "what": "an adduct", "molecules": "Si₂H₇O₄⁻ + NH₄⁺ + 3 H₂O", "free_energy_at_25_C_kJ_per_mol": {"ωB97M-V": 29.0, "PBE0-D3(BJ)": 31.4, "r²SCAN-D4": 20.8, "LC-ωPBE-D3(BJ)": 34.2, "CCSD(T)": 33.7, "ωB97M-V in C-PCM": 35.2}, "energy_without_thermal_terms_by_ωB97M-V_kJ_per_mol": -44.5, "centre": "Si2", "centre's_charge": 1.25, "centre's_neighbours": [{"atoms": "Si2–Si4", "group": "SiH₃, which leaves", "length_ang": 2.381, "bond_order": 0.85, "charge": 0.24}, {"atoms": "Si2–O1", "group": "OH", "length_ang": 1.71, "bond_order": 0.65, "charge": -0.88, "hydrogen_bonds_accepted": 1, "angle_from_the_leaving_atom": 117}, {"atoms": "Si2–O3", "group": "OH", "length_ang": 1.76, "bond_order": 0.59, "charge": -0.96, "hydrogen_bonds_accepted": 0, "angle_from_the_leaving_atom": 93}, {"atoms": "Si2–O6", "group": "O(O)", "length_ang": 1.873, "bond_order": 0.45, "charge": -0.52, "hydrogen_bonds_accepted": 2, "angle_from_the_leaving_atom": 83}, {"atoms": "Si2–H12", "group": "H", "length_ang": 1.488, "bond_order": 0.84, "charge": -0.23, "angle_from_the_leaving_atom": 126}]}, {"point": "saddle 2", "what": "Between the two ends of its descents, Si4–O6 forms, Si2–Si4 breaks, O5–O6 breaks, H21 moves from N7 to O10 and H26 moves from O10 to O5.", "unstable_mode_per_cm": "305i", "that_mode_mostly_changes": ["O5–O6", "Si4–O6"], "free_energy_at_25_C_kJ_per_mol": {"ωB97M-V": 46.1, "PBE0-D3(BJ)": 36.3, "r²SCAN-D4": 8.7, "LC-ωPBE-D3(BJ)": 65.1, "CCSD(T)": 42.8, "ωB97M-V in C-PCM": 46.1}, "energy_without_thermal_terms_by_ωB97M-V_kJ_per_mol": -26.6, "centre": "Si2", "centre's_charge": 1.33, "centre's_neighbours": [{"atoms": "Si2–Si4", "group": "SiH₃, which leaves", "length_ang": 2.474, "bond_order": 0.68, "charge": 0.25}, {"atoms": "Si2–O1", "group": "OH", "length_ang": 1.759, "bond_order": 0.56, "charge": -0.88, "hydrogen_bonds_accepted": 2, "angle_from_the_leaving_atom": 166}, {"atoms": "Si2–O3", "group": "OH", "length_ang": 1.684, "bond_order": 0.68, "charge": -0.91, "hydrogen_bonds_accepted": 1, "angle_from_the_leaving_atom": 92}, {"atoms": "Si2–O6", "group": "O(O)", "length_ang": 1.719, "bond_order": 0.64, "charge": -0.58, "hydrogen_bonds_accepted": 0, "angle_from_the_leaving_atom": 74}, {"atoms": "Si2–H12", "group": "H", "length_ang": 1.502, "bond_order": 0.8, "charge": -0.25, "angle_from_the_leaving_atom": 92}], "other_changing_bonds": [{"atoms": "Si4–O6", "length_ang": 2.587, "bond_order": 0.13}, {"atoms": "O5–O6", "length_ang": 1.587, "bond_order": 0.84}]}, {"point": "the products' complex", "molecules": "Si₂H₅O₃⁻ + NH₄⁺ + 4 H₂O", "free_energy_at_25_C_kJ_per_mol": {"ωB97M-V": -533.6, "PBE0-D3(BJ)": -515.0, "r²SCAN-D4": -534.6, "LC-ωPBE-D3(BJ)": -524.3, "CCSD(T)": -539.5, "ωB97M-V in C-PCM": -531.4}, "energy_without_thermal_terms_by_ωB97M-V_kJ_per_mol": -604.2, "centre": "Si2", "centre's_charge": 1.64, "centre's_neighbours": [{"atoms": "Si2–Si4", "group": "SiH₃(O), which leaves", "length_ang": 3.151, "bond_order": 0, "charge": 1.03}, {"atoms": "Si2–O1", "group": "O", "length_ang": 1.602, "bond_order": 0.9, "charge": -1.04, "hydrogen_bonds_accepted": 3}, {"atoms": "Si2–O3", "group": "OH", "length_ang": 1.647, "bond_order": 0.76, "charge": -0.95, "hydrogen_bonds_accepted": 0}, {"atoms": "Si2–O6", "group": "O(Si)", "length_ang": 1.659, "bond_order": 0.67, "charge": -1.03, "hydrogen_bonds_accepted": 0}, {"atoms": "Si2–H12", "group": "H", "length_ang": 1.482, "bond_order": 0.82, "charge": -0.24}]}], "barrier": {"at_25_C_kJ_per_mol": {"ωB97M-V": 46.1, "PBE0-D3(BJ)": 42.4, "r²SCAN-D4": 34.6, "LC-ωPBE-D3(BJ)": 65.1, "CCSD(T)": 49.3, "ωB97M-V in C-PCM": 46.7}, "range_over_the_methods_kJ_per_mol": 30.5, "that_range_as_percent_of_ωB97M-V's_barrier": 66, "by_ωB97M-V_it_runs": "from the separate reactants to saddle 2", "its_parts_by_ωB97M-V_kJ_per_mol": {"energy_in_a_vacuum": -10.2, "the_continuum": -16.3, "zero_point_energy": 13.2, "thermal_enthalpy": -4.2, "minus_T_times_entropy": 63.7}, "the_same_rise_by_the_structures'_B3LYP-D4_kJ_per_mol": 41.1}, "rates": [{"celsius": 25, "barrier_by_ωB97M-V_kJ_per_mol": 46.1, "log10_of_the_rate_per_second_with_1_mol_per_L_of_etchant_with_its_parts_together": {"ωB97M-V": 4.7, "PBE0-D3(BJ)": 5.4, "r²SCAN-D4": 6.7, "LC-ωPBE-D3(BJ)": 1.4, "CCSD(T)": 4.1, "ωB97M-V in C-PCM": 4.6}}, {"celsius": 80, "barrier_by_ωB97M-V_kJ_per_mol": 57.7, "log10_of_the_rate_per_second_with_1_mol_per_L_of_etchant_with_its_parts_together": {"ωB97M-V": 4.3, "PBE0-D3(BJ)": 5.0, "r²SCAN-D4": 6.1, "LC-ωPBE-D3(BJ)": 1.5, "CCSD(T)": 4.0, "ωB97M-V in C-PCM": 4.3}}], "net_reaction": {"about": "That bond's reaction with the neutral reagent, between separate molecules in the continuum with no explicit water, each at 1 mol/L but for water, which is pure. The path's own products may differ from these, as by taking up water. Against eight measured equilibria, ωB97M-V's net reactions are 28 kJ/mol (109%) too favourable for the four in which HF replaces a borate's OH, and 6 (47%) off on average for the rest.", "smiles": "OO + O[SiH](O)[SiH3] >> O + O[SiH](O)O[SiH3]", "free_energy_at_25_C_kJ_per_mol": {"ωB97M-V": -549.2, "PBE0-D3(BJ)": -523.3, "r²SCAN-D4": -539.3, "LC-ωPBE-D3(BJ)": -536.9, "CCSD(T)": -559.4, "ωB97M-V in C-PCM": -551.4}, "energy_without_thermal_terms_by_ωB97M-V_kJ_per_mol": -567.7}, "starts_in_the_search": 8901, "series": ["Si–SiH₃, with H or OH on the centre, in which what changes is the number of OH groups on the centre", "SiH(OH)₂–SiH₃ with each etchant"], "structures_ang": {"the separate cluster": ["O -0.580 -1.739 -0.447", "Si -0.658 -0.163 0.062", "O -0.784 -0.036 1.710", "Si 1.394 0.815 -0.506", "H -1.400 -2.255 -0.507", "H -1.851 0.473 -0.554", "H -1.647 -0.178 2.130", "H 1.439 2.221 -0.027", "H 2.509 0.057 0.121", "H 1.578 0.806 -1.981"], "the reactants' complex": ["O -0.124 0.632 -0.524", "Si 0.937 1.814 -0.251", "O 0.711 2.558 1.223", "Si 3.124 0.922 -0.312", "O -0.749 -1.255 1.948", "O -0.076 -1.609 0.718", "N -1.249 -0.537 -2.635", "O 0.850 0.650 3.182", "O -2.486 0.387 0.692", "O -1.848 -2.815 -1.019", "H -1.661 0.652 0.196", "H 0.802 2.934 -1.228", "H 0.777 1.941 1.995", "H 3.316 -0.080 0.777", "H 3.404 0.222 -1.599", "H 4.183 1.959 -0.140", "H -1.534 -0.726 1.626", "H 0.005 -0.709 0.222", "H -0.616 -0.703 -3.423", "H -0.753 0.022 -1.866", "H -1.539 -1.447 -2.216", "H 1.749 0.291 3.226", "H 0.308 -0.070 2.779", "H -2.074 -0.031 -2.970", "H -2.736 1.164 1.213", "H -1.217 -2.484 -0.335", "H -1.505 -3.683 -1.281"], "saddle 1": ["O 3.914 1.423 0.705", "Si 2.354 0.761 0.663", "O 2.600 -0.725 1.376", "Si 0.960 2.184 1.890", "O -0.031 -1.269 1.310", "O 0.141 -0.149 0.391", "N -2.314 0.788 0.104", "O -0.488 -3.297 -0.508", "O -2.381 0.173 -2.702", "O -0.024 -1.071 -2.055", "H 4.288 1.600 1.581", "H 2.178 0.761 -0.807", "H 1.748 -1.197 1.517", "H 0.210 1.443 2.941", "H 1.690 3.287 2.589", "H -0.038 2.846 1.002", "H -0.227 -2.033 0.710", "H -2.981 0.274 0.687", "H -2.391 1.788 0.315", "H -2.529 0.623 -0.902", "H -1.302 0.439 0.284", "H -0.352 -2.660 -1.247", "H -1.416 -3.569 -0.574", "H -1.525 -0.310 -2.588", "H -3.012 -0.497 -3.004", "H 0.127 -0.682 -1.133", "H 0.799 -0.931 -2.547"], "intermediate 1": ["O 1.338 2.085 -0.253", "Si -0.173 1.963 0.537", "O -0.655 3.635 0.279", "Si -1.980 1.095 -0.747", "O 1.202 -0.107 1.875", "O 0.177 0.152 0.863", "N 0.862 -1.630 -1.138", "O -1.551 -1.804 1.674", "O -1.133 -3.507 -0.430", "O 3.243 0.213 0.057", "H 1.556 2.988 -0.528", "H -0.170 2.187 2.008", "H -0.831 3.892 -0.639", "H -2.297 2.019 -1.877", "H -1.792 -0.257 -1.349", "H -3.222 1.010 0.078", "H 2.033 -0.088 1.335", "H 0.649 -0.893 -0.417", "H 0.169 -2.405 -1.018", "H 0.782 -1.230 -2.078", "H 1.815 -1.981 -1.004", "H -0.989 -1.034 1.404", "H -2.440 -1.440 1.801", "H -1.901 -3.516 -1.022", "H -1.400 -2.933 0.333", "H 4.050 0.607 0.420", "H 2.656 0.980 -0.166"], "saddle 2": ["O -1.877 0.206 -0.501", "Si -1.056 0.757 0.954", "O 0.315 1.398 0.216", "Si -0.051 0.978 3.204", "O -1.473 -2.058 0.727", "O -0.920 -0.838 1.579", "N 2.361 -0.514 0.301", "O 0.564 1.836 -2.490", "O -0.497 -0.690 -2.648", "O 0.754 -2.471 -0.867", "H -2.663 0.720 -0.730", "H -2.125 1.764 1.274", "H 0.289 1.597 -0.753", "H -0.940 0.560 4.335", "H 1.260 0.298 3.457", "H 0.225 2.432 3.470", "H -1.953 -1.536 0.043", "H 2.636 -0.748 1.261", "H 1.711 0.307 0.309", "H 3.201 -0.296 -0.244", "H 1.845 -1.323 -0.133", "H 0.204 0.956 -2.753", "H -0.041 2.483 -2.883", "H -1.096 -0.406 -1.907", "H -1.078 -1.008 -3.355", "H -0.006 -2.450 -0.237", "H 0.412 -1.950 -1.627"], "the products' complex": ["O 0.710 -0.838 0.228", "Si 1.418 -0.368 -1.130", "O 2.443 0.908 -0.936", "Si -1.274 -0.050 -2.736", "O 1.591 0.210 2.523", "O 0.293 0.068 -2.268", "N -0.517 -3.127 0.560", "O -1.538 0.374 1.009", "O -0.893 2.902 0.228", "O 1.728 2.588 1.077", "H 1.264 -0.238 1.690", "H 2.240 -1.430 -1.757", "H 2.212 1.577 -0.237", "H -1.322 -0.433 -4.169", "H -1.953 1.257 -2.565", "H -1.989 -1.076 -1.935", "H -1.432 3.536 0.723", "H 0.076 -3.928 0.316", "H -0.805 -3.218 1.541", "H 0.022 -2.189 0.410", "H 0.854 0.150 3.148", "H -0.719 -0.103 0.692", "H -2.282 -0.066 0.573", "H -1.355 -3.145 -0.032", "H -1.226 2.009 0.501", "H 1.661 1.847 1.723", "H 0.794 2.781 0.823"]}, "run_times": ["search by a learned potential (OrbMol-v2) plus a model of solvation (27 atoms): 587 s on 32 vCPUs (AMD EPYC).", "convergence of saddles, with the descents to their ends, by B3LYP-D4 in C-PCM water, in PySCF, 2 runs (27 atoms): 409 to 584 s each on 8 vCPUs (AMD EPYC).", "relaxation of the lowest candidates by B3LYP-D4 in C-PCM water, in PySCF, 3 runs (27 atoms): 372 to 558 s each on 8 vCPUs (AMD EPYC).", "vibrations by B3LYP-D4 in C-PCM water, in PySCF, 6 runs (17 to 27 atoms): 131 to 933 s each on 16 vCPUs (AMD EPYC, Intel Xeon).", "search by a learned potential (OrbMol-v2) plus a model of solvation, 3 runs (3 to 10 atoms): 10 to 215 s each on 4 vCPUs (AMD EPYC).", "relaxation of the lowest candidates by B3LYP-D4 in C-PCM water, in PySCF, 5 runs (3 to 17 atoms): 17 to 174 s each on 4 vCPUs (AMD EPYC).", "vibrations by B3LYP-D4 in C-PCM water, in PySCF, 4 runs (3 to 11 atoms): 7 to 141 s each on 4 vCPUs (AMD EPYC).", "search by a learned potential (OrbMol-v2) plus a model of solvation, 2 runs (11 to 17 atoms): 52 to 508 s each on 16 vCPUs (AMD EPYC).", "def2-TZVPD single points in PySCF, in four functionals in SMD water, and in ωB97M-V also in C-PCM and a vacuum, 10 runs (3 to 27 atoms): 18 to 2,612 s each on 4 vCPUs (AMD EPYC, Intel Xeon)."]}